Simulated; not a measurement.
{"material": "amorphous Sn₃₄In₃₁Al₂₇Ga₈ oxide", "family": "amorphous oxide semiconductors", "design": {"base": "Sn", "second": "Ga", "second_percent": 8, "third": "In", "third_percent": 31, "fourth": "Al", "fourth_percent": 27}, "nominal_atomic_percent": {"Al": 10.11, "Ga": 3.0, "In": 11.61, "O": 62.55, "Sn": 12.73}, "method": "One cell of this glass, which learned potentials quenched from the melt and DFT then relaxed. One cell's values scatter about the glass's. Springs kept the hot anions from pairing. So fast a quench leaves more disorder than a real glass has, and the composition may really crystallise or unmix. VASP then calculated the cells in r²SCAN+rVV10 at one k-point, without spin. A cell counts as relaxed if no force is over 0.15 eV/Å. A learned potential proposes how the ions follow a strain or a field, and directions in which it slides are pinned. That can leave one cell's modulus a fifth too high. The moduli are Voigt's averages, an upper bound. Neighbours are counted within 1.32 times the cation's usual distance to its three nearest anions, and their means are over the cations. The mean bond length averages each kind of bond's median. The formation energy is from the elements' crystals and molecules, whose runs had their own cutoff and k-meshes, with no correction. The electrons' responses are plain r²SCAN's. ε∞ is from our DFT code, by perturbation theory on a 3×3×3 mesh, with the cells as VASP had relaxed them. The ions' part of κ is VASP's, with Born charges from a finite field at one k-point. The spectrum is VASP's, of independent electrons on a 3×3×3 mesh, with the empty bands raised by HSE06's shift. Tauc's line is fitted where α is 30,000 to 200,000 per cm, and no gap is given where it ends well below the cells' lowest transitions. The index is at 633 nm, from our DFT code's ε∞, with that spectrum's dispersion.", "check_against_measurements": {"summary": "Against measurements on dense films and bulk glasses of oxides and oxynitrides, this method's mean error, and its root-mean-square error in a change, were: density 1% low and 5% (45 cases); Young's modulus 18% low and 21% (29 cases); index 1% high and 3% (34 cases); dielectric constant κ 3% low and 37% (76 cases); Tauc gap 13% low and 23% (31 cases, and 1 with no value). Over amorphous materials of all sorts, they were 1% high and 2% for 50 bond lengths, and 1% high and 13% for 53 coordination numbers. No formation energy or thermal conductivity was compared. Those cases had ε∞ from VASP's finite field at one k-point, so the index and κ with our DFT code's ε∞ haven't been compared with measurements.", "properties": {"density": {"bar": "met", "least_change_taken_as_resolved": "12%"}, "Young's modulus": {"bar": "missed, with an error in a change of 21% (23% among films), against a bar of 11% and 64% for predicting no change", "least_change_taken_as_resolved": "26%"}, "refractive index": {"bar": "missed, with an error in a change of 4.1% among films, against a bar of 3.5% and 19% for predicting no change", "least_change_taken_as_resolved": "7%"}, "dielectric constant κ": {"bar": "missed, with an error in a change of 37% (45% among films), against a bar of 15% and 90% for predicting no change", "least_change_taken_as_resolved": "57%"}, "mean bond length": {"bar": "missed, with an error in a change of 2.7% among films, against a bar of 2% and 22% for predicting no change", "least_change_taken_as_resolved": "4%"}, "mean coordination number": {"bar": "missed, with an error in a change of 13% (15% among films), against a bar of 10% and 69% for predicting no change", "least_change_taken_as_resolved": "17%"}}}, "atoms_in_the_cell": {"Al": 10, "Ga": 3, "In": 11, "O": 62, "Sn": 13}, "density_g_per_cm3": 5.805, "mean_coordination": 5.297, "mean_bond_length_angstrom": 2.018, "formation_energy_ev_per_atom": -2.139, "static_dielectric_constant": 14.429, "refractive_index": 2.008, "electronic_dielectric_constant": 3.878, "hse06_gap_between_levels_at_gamma_ev": 2.828, "failures": ["It gave no elastic constants. They came out unstable, which this method's noise can cause."], "structure_from_the_learned_potential": {"cubic_cell_side_angstrom": 10.709, "positions_angstrom": {"Al": [[4.299, 7.686, 6.279], [0.648, 0.572, 4.809], [2.993, 5.283, 7.793], [10.478, 5.068, 7.276], [5.459, 9.464, 10.126], [1.192, 7.309, 1.466], [4.029, 7.696, 2.915], [6.464, 7.045, 8.214], [10.634, 9.993, 0.552], [1.342, 2.115, 10.526]], "Ga": [[3.921, 10.168, 5.044], [3.119, 10.529, 8.026], [10.288, 3.057, 4.802]], "In": [[0.093, 8.398, 6.88], [5.754, 4.737, 2.939], [6.633, 1.263, 7.811], [2.435, 7.874, 9.475], [2.229, 5.567, 4.824], [1.324, 8.685, 4.09], [6.591, 6.882, 0.649], [8.339, 9.481, 9.429], [5.959, 2.321, 0.635], [7.621, 9.12, 5.734], [3.003, 10.685, 0.855]], "O": [[0.478, 7.442, 8.807], [1.466, 5.061, 7.016], [6.63, 2.827, 6.403], [0.021, 8.155, 2.588], [9.386, 8.463, 0.332], [3.658, 9.59, 9.614], [9.886, 4.808, 8.922], [6.503, 10.176, 8.892], [0.268, 2.367, 9.179], [3.9, 3.935, 7.043], [9.979, 10.65, 9.744], [6.763, 1.357, 2.483], [8.092, 7.469, 8.838], [2.326, 7.172, 2.95], [9.893, 3.242, 1.044], [1.439, 3.695, 4.558], [1.577, 7.426, 5.662], [10.544, 9.769, 5.073], [9.898, 4.947, 3.63], [8.81, 7.822, 4.607], [7.211, 9.44, 3.507], [5.259, 3.337, 4.344], [6.093, 7.944, 6.717], [2.586, 6.612, 0.432], [5.128, 0.407, 4.124], [5.127, 4.206, 0.879], [8.018, 6.765, 2.236], [5.559, 7.615, 9.687], [4.182, 5.981, 5.525], [8.655, 2.147, 4.105], [7.963, 1.854, 0.158], [1.292, 10.23, 7.778], [3.12, 4.448, 9.407], [8.639, 1.895, 8.19], [9.689, 6.57, 6.724], [2.809, 1.526, 9.71], [5.162, 6.591, 2.191], [8.132, 5.434, 10.693], [3.479, 6.971, 7.864], [4.074, 9.209, 2.011], [9.17, 9.718, 7.37], [1.787, 3.407, 0.938], [5.154, 0.326, 0.492], [1.409, 8.877, 0.515], [5.801, 2.582, 9.272], [6.257, 5.4, 7.784], [7.528, 3.827, 2.187], [3.509, 1.578, 2.163], [1.038, 0.71, 0.82], [3.723, 9.38, 6.69], [9.413, 10.534, 1.887], [4.273, 8.365, 4.524], [3.197, 4.601, 2.807], [10.688, 6.069, 0.864], [9.542, 4.163, 6.077], [0.159, 1.635, 6.12], [0.401, 1.746, 3.449], [4.252, 1.133, 7.424], [6.664, 9.055, 0.809], [7.071, 0.339, 5.965], [6.895, 5.444, 4.76], [2.248, 10.604, 4.397]], "Sn": [[9.102, 5.049, 1.795], [8.784, 1.798, 2.095], [3.233, 4.788, 0.741], [2.174, 2.777, 2.912], [8.793, 5.865, 5.054], [10.344, 0.77, 7.898], [5.806, 10.253, 2.336], [9.641, 6.653, 9.877], [3.966, 2.721, 8.61], [9.137, 3.093, 9.746], [6.619, 1.809, 4.632], [5.638, 4.549, 6.118], [8.786, 8.601, 2.585]]}}, "structure_relaxed_by_dft": {"cubic_cell_side_angstrom": 10.695, "positions_angstrom": {"Al": [[4.303, 7.669, 6.266], [0.634, 0.578, 4.808], [2.989, 5.272, 7.787], [10.474, 5.071, 7.264], [5.455, 9.451, 10.112], [1.185, 7.303, 1.455], [4.008, 7.692, 2.896], [6.447, 7.029, 8.202], [10.626, 9.986, 0.561], [1.314, 2.14, 10.539]], "Ga": [[3.913, 10.15, 5.029], [3.12, 10.51, 8.01], [10.274, 3.058, 4.798]], "In": [[0.101, 8.4, 6.881], [5.732, 4.738, 2.949], [6.625, 1.265, 7.796], [2.436, 7.87, 9.455], [2.225, 5.57, 4.81], [1.305, 8.678, 4.071], [6.556, 6.817, 0.616], [8.326, 9.471, 9.418], [5.965, 2.334, 0.657], [7.627, 9.106, 5.713], [3.002, 10.689, 0.831]], "O": [[0.481, 7.434, 8.801], [1.472, 5.053, 6.996], [6.644, 2.831, 6.392], [0.01, 8.143, 2.572], [9.372, 8.445, 0.33], [3.66, 9.583, 9.609], [9.906, 4.812, 8.908], [6.491, 10.167, 8.879], [0.251, 2.38, 9.184], [3.899, 3.921, 7.048], [9.97, 10.644, 9.743], [6.779, 1.344, 2.478], [8.065, 7.444, 8.855], [2.311, 7.152, 2.938], [9.904, 3.225, 1.058], [1.445, 3.691, 4.554], [1.564, 7.421, 5.641], [10.511, 9.759, 5.066], [9.893, 4.944, 3.637], [8.792, 7.789, 4.573], [7.203, 9.414, 3.492], [5.239, 3.313, 4.336], [6.095, 7.925, 6.702], [2.579, 6.616, 0.426], [5.122, 0.411, 4.107], [5.15, 4.247, 0.85], [7.997, 6.733, 2.187], [5.532, 7.603, 9.662], [4.175, 5.965, 5.522], [8.649, 2.147, 4.107], [7.964, 1.852, 0.164], [1.288, 10.226, 7.771], [3.118, 4.453, 9.408], [8.621, 1.914, 8.181], [9.68, 6.576, 6.723], [2.785, 1.54, 9.72], [5.144, 6.592, 2.176], [8.138, 5.351, 10.657], [3.477, 6.958, 7.85], [4.047, 9.214, 2.011], [9.154, 9.711, 7.372], [1.784, 3.428, 0.962], [5.161, 0.329, 0.489], [1.409, 8.876, 0.512], [5.799, 2.584, 9.279], [6.258, 5.38, 7.778], [7.512, 3.823, 2.204], [3.536, 1.604, 2.131], [1.032, 0.724, 0.841], [3.72, 9.356, 6.68], [9.402, 10.508, 1.886], [4.261, 8.343, 4.51], [3.231, 4.596, 2.815], [10.677, 6.052, 0.866], [9.523, 4.16, 6.083], [0.164, 1.64, 6.125], [0.393, 1.741, 3.439], [4.252, 1.139, 7.421], [6.641, 9.012, 0.808], [7.064, 0.333, 5.951], [6.879, 5.429, 4.756], [2.235, 10.603, 4.393]], "Sn": [[9.096, 5.021, 1.798], [8.803, 1.775, 2.098], [3.24, 4.801, 0.751], [2.19, 2.768, 2.917], [8.775, 5.851, 5.063], [10.323, 0.784, 7.903], [5.799, 10.238, 2.329], [9.632, 6.636, 9.867], [3.963, 2.717, 8.624], [9.101, 3.124, 9.741], [6.619, 1.805, 4.622], [5.625, 4.53, 6.113], [8.757, 8.569, 2.546]]}}, "run_times": ["r²SCAN response to a field in our DFT code, 4 runs (96 to 104 atoms): 25 to 27 s each on one H100."]}